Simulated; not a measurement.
{"formula": "TaV2Se6", "space_group": "C2/m", "property": "band gap", "method": {"name": "HSE06, without phonons or spin–orbit coupling", "program": "dft", "known_error": "In our tests HSE06 left no gap in two magnets that are measured to have one of about 1 eV or more."}, "notes": ["The calculation keeps the crystal's symmetry, so it could miss a gap that needs orbitals or charges to order, or atoms to pair.", "Spin–orbit coupling, which is left out, can open a gap in a partly filled 4d or 5d shell.", "The remaining notes are on the crystal's structure and ground state.", "Without a U, r²SCAN+rVV10 can turn an insulating sulfide or selenide with moments into a metal, as r²SCAN did GaV₄S₈ in our tests, though most such metals had no gap in HSE06 either.", "r²SCAN+rVV10 can give a metal moments that are too large, or that the real one lacks, and can choose the wrong order."], "caution": "The crystal's structure or ground state is in some doubt; see the notes after the results.", "structure": {"cell": {"a": 16.073, "b": 3.497, "c": 7.488, "beta": 109.42}, "sites": [["Ta", "2a", 0, 0, 0], ["V", "4i", 0.3251, 0, 0.6557], ["Se", "4i", 0.1682, 0, 0.0932], ["Se", "4i", 0.166, 0, 0.5792], ["Se", "4i", 0.4964, 0, 0.7459]], "relaxed_in": "r²SCAN+rVV10", "starting_structure": "a calculated one from the Alexandria database"}, "values": {"band_gap_eV": 0.0}, "ground_state": {"method": "r²SCAN+rVV10", "program": "dft", "energy_above_hull_meV_per_atom": 16, "band_gap_eV": 0.0, "band_gap_with_spin_orbit_eV": 0.0, "magnetic_order": "ferromagnetic", "kind_of_order_is_decided_in_this_method": false}, "notes_on_the_results": {"notes": ["The valence and conduction bands overlap, by at least 0.32 eV.", "Neither spin has a gap at the Fermi level in HSE06.", "The remaining notes are on the crystal's structure and ground state.", "The magnetic order is undecided, since the lowest states are too close to rank with confidence.", "A distortion to a lower symmetry shifts atoms by up to 0.06 Å, which is averaged out in the structure that is given."]}, "run_times": {"this_property": ["HSE06 single point with band energies, 2 runs (18 atoms, 48 k-points, bands at 9 k-points, spin-polarised): 2.9 to 3.0 min each on 32 vCPUs (AMD EPYC).", "PBEsol+U single point, 7 runs (18 atoms, 12 k-points, spin-polarised): 16 to 44 s each on 4 vCPUs (AMD EPYC), summing to 3.2 min.", "PBEsol+U search for the lowest filling of the orbitals (18 atoms, 12 k-points, spin-polarised, light settings): 8.9 min on 16 vCPUs (AMD EPYC).", "Together these used 5.8 vCPU-hours."]}}